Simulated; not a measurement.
{"series": "Wet etching by H₂SO₅, as an oxidant, with 3 further water molecules: Si–SiH₃, with OH or SiH₃ on the centre", "what_changes": "the number of SiH₃ groups on the centre", "about": "These values are gathered from the members' own records, and the series may have further members that aren't given here. A pair of members is compared in the methods that have both. The methods disagree on it if two put it in opposite orders, each by more than any stated margin, and it's otherwise too close to tell if one is within that margin. Signs are counted likewise. A percentage is null where the mean size is within the margin. Agreement between methods doesn't show that they're right.", "quantities": [{"quantity": "the free-energy barrier at 25 °C, in kJ/mol, as the largest rise from the separate reactants, their complex or an intermediate", "methods_and_checks": ["Each cluster is a free molecule, whose name gives the bond that breaks after a dash, or as atoms 1 and 2 of its SMILES, and one step's rate isn't a film's etch rate. The functionals' values are def2-TZVPD single points by PySCF 2.15.1, in SMD water unless another continuum is named, on B3LYP-D4's structures, which a learned potential proposed, and with B3LYP-D4's vibrations. Any CCSD(T) is Psi4 1.11's DLPNO, with MP2's correction to the basis limit and ωB97M-V's solvation. The separate reactants are the cluster alone, and the etchant with its waters, each at 1 mol/L but for water, which is pure. Every method's barrier is along the path whose top is the lowest found by ωB97M-V, though it may start from a minimum beside that path, and every method's highest free energy is on that same path, which needn't be the lowest by the other methods. These calculations missed their check against measurements. ωB97M-V's barriers are 13 kJ/mol (17%) off on average for molecules in water, and order 49 of 53 clearly different pairs rightly, but its differences are about as far off as the measured ones are large. Against films' etch rates it's 27 kJ/mol (30%) off for Si, Ge and their compounds, and 44 (54%) too low for metals' oxides. It orders only 24 of 35 clear pairs of films rightly, and wrongly makes nitride faster than silica in dilute HF, and Ge slower than Si in H₂O₂.", "In our oxidations by peroxides, ωB97M-V is on average 14 kJ/mol (about 12% of the barrier) above CCSD(T) at 100 highest saddles whose O–O is over 1.7 Å, by up to 49, but on average level with it at 292 shorter ones. So a barrier with a long O–O is probably too high, and its choice between two mechanisms with unlike O–O lengths is unreliable.", "The products' complex is the lowest oxidised form that was found, which may lie further steps beyond the last saddle.", "The etchant's parts start together, and the cost of bringing them together from a dilute bath is left out."], "members": [{"member": "Si(SiH₃)(OH)₂–SiH₃", "note": "Oxidation in one step. Its zero leaves out the coming together of HSO₅⁻ and H₃O⁺ from a dilute bath, whose free energy is +20 kJ/mol by ωB97M-V at 1 mol/L, from three waters round each. Its record lists a doubt.", "ωB97M-V": 93.6, "PBE0-D3(BJ)": 86.4, "r²SCAN-D4": 66.1, "LC-ωPBE-D3(BJ)": 102.7, "ωB97M-V in C-PCM": 97.1}, {"member": "Si(SiH₃)₂(OH)–SiH₃", "note": "Oxidation in several steps. Its zero leaves out the coming together of HSO₅⁻ and H₃O⁺ from a dilute bath, whose free energy is +20 kJ/mol by ωB97M-V at 1 mol/L, from three waters round each.", "ωB97M-V": 92.2, "PBE0-D3(BJ)": 85.3, "LC-ωPBE-D3(BJ)": 105.8, "ωB97M-V in C-PCM": 99.2}, {"member": "Si(SiH₃)₃–SiH₃", "note": "Oxidation in one step. Its zero leaves out the coming together of HSO₅⁻ and H₃O⁺ from a dilute bath, whose free energy is +20 kJ/mol by ωB97M-V at 1 mol/L, from three waters round each. Its record lists a doubt.", "ωB97M-V": 132.6, "PBE0-D3(BJ)": 119.2, "LC-ωPBE-D3(BJ)": 146.7, "ωB97M-V in C-PCM": 150.1}]}, {"quantity": "the path's highest free energy above the separate reactants at 25 °C, in kJ/mol", "methods_and_checks": ["Each cluster is a free molecule, whose name gives the bond that breaks after a dash, or as atoms 1 and 2 of its SMILES, and one step's rate isn't a film's etch rate. The functionals' values are def2-TZVPD single points by PySCF 2.15.1, in SMD water unless another continuum is named, on B3LYP-D4's structures, which a learned potential proposed, and with B3LYP-D4's vibrations. Any CCSD(T) is Psi4 1.11's DLPNO, with MP2's correction to the basis limit and ωB97M-V's solvation. The separate reactants are the cluster alone, and the etchant with its waters, each at 1 mol/L but for water, which is pure. Every method's barrier is along the path whose top is the lowest found by ωB97M-V, though it may start from a minimum beside that path, and every method's highest free energy is on that same path, which needn't be the lowest by the other methods. These calculations missed their check against measurements. ωB97M-V's barriers are 13 kJ/mol (17%) off on average for molecules in water, and order 49 of 53 clearly different pairs rightly, but its differences are about as far off as the measured ones are large. Against films' etch rates it's 27 kJ/mol (30%) off for Si, Ge and their compounds, and 44 (54%) too low for metals' oxides. It orders only 24 of 35 clear pairs of films rightly, and wrongly makes nitride faster than silica in dilute HF, and Ge slower than Si in H₂O₂.", "In our oxidations by peroxides, ωB97M-V is on average 14 kJ/mol (about 12% of the barrier) above CCSD(T) at 100 highest saddles whose O–O is over 1.7 Å, by up to 49, but on average level with it at 292 shorter ones. So a barrier with a long O–O is probably too high, and its choice between two mechanisms with unlike O–O lengths is unreliable.", "The products' complex is the lowest oxidised form that was found, which may lie further steps beyond the last saddle.", "The etchant's parts start together, and the cost of bringing them together from a dilute bath is left out."], "members": [{"member": "Si(SiH₃)(OH)₂–SiH₃", "ωB97M-V": 93.6, "PBE0-D3(BJ)": 86.4, "r²SCAN-D4": 66.1, "LC-ωPBE-D3(BJ)": 102.7, "ωB97M-V in C-PCM": 97.1}, {"member": "Si(SiH₃)₂(OH)–SiH₃", "ωB97M-V": 92.2, "PBE0-D3(BJ)": 85.3, "LC-ωPBE-D3(BJ)": 105.8, "ωB97M-V in C-PCM": 99.2}, {"member": "Si(SiH₃)₃–SiH₃", "ωB97M-V": 132.6, "PBE0-D3(BJ)": 119.2, "LC-ωPBE-D3(BJ)": 146.7, "ωB97M-V in C-PCM": 150.1}]}, {"quantity": "the free energy of the whole reaction with the neutral reagent, between separate molecules with no explicit water at 25 °C, in kJ/mol", "methods_and_checks": ["Each cluster is a free molecule, whose name gives the bond that breaks after a dash, or as atoms 1 and 2 of its SMILES, and one step's rate isn't a film's etch rate. The functionals' values are def2-TZVPD single points by PySCF 2.15.1, in SMD water unless another continuum is named, on B3LYP-D4's structures, which a learned potential proposed, and with B3LYP-D4's vibrations. Any CCSD(T) is Psi4 1.11's DLPNO, with MP2's correction to the basis limit and ωB97M-V's solvation. The separate reactants are the cluster alone, and the etchant with its waters, each at 1 mol/L but for water, which is pure.", "Against eight measured equilibria, ωB97M-V's net reactions are 28 kJ/mol (109%) too favourable for the four in which HF replaces a borate's OH, and 6 (47%) off on average for the rest."], "members": [{"member": "Si(SiH₃)(OH)₂–SiH₃", "ωB97M-V": -568.3, "PBE0-D3(BJ)": -541.2, "r²SCAN-D4": -549.5, "LC-ωPBE-D3(BJ)": -560.0, "CCSD(T)": -575.8, "ωB97M-V in C-PCM": -569.9}, {"member": "Si(SiH₃)₂(OH)–SiH₃", "ωB97M-V": -539.4, "PBE0-D3(BJ)": -511.4, "r²SCAN-D4": -518.2, "LC-ωPBE-D3(BJ)": -531.5, "CCSD(T)": -545.6, "ωB97M-V in C-PCM": -540.7}, {"member": "Si(SiH₃)₃–SiH₃", "ωB97M-V": -487.1, "PBE0-D3(BJ)": -460.7, "r²SCAN-D4": -466.2, "LC-ωPBE-D3(BJ)": -479.5, "CCSD(T)": -491.6, "ωB97M-V in C-PCM": -488.2}], "agreement": {"margin": 4.0, "all methods": {"on_each_member's_sign": {"agree": 3, "disagree": 0}, "on_each_pair's_order": {"agree": 3, "disagree": 0}}, "PBE0-D3(BJ) against ωB97M-V": {"on_each_member's_sign": {"agree": 3, "disagree": 0}, "on_each_pair's_order": {"agree": 3, "disagree": 0}, "mean_difference": 27.2, "mean_absolute_difference_as_percent_of_the_mean_size": 5.1, "mean_absolute_difference_in_changes_between_members_as_percent_of_their_mean_size": 2.0}, "r²SCAN-D4 against ωB97M-V": {"on_each_member's_sign": {"agree": 3, "disagree": 0}, "on_each_pair's_order": {"agree": 3, "disagree": 0}, "mean_difference": 20.3, "mean_absolute_difference_as_percent_of_the_mean_size": 3.8, "mean_absolute_difference_in_changes_between_members_as_percent_of_their_mean_size": 3.0}, "LC-ωPBE-D3(BJ) against ωB97M-V": {"on_each_member's_sign": {"agree": 3, "disagree": 0}, "on_each_pair's_order": {"agree": 3, "disagree": 0}, "mean_difference": 7.93, "mean_absolute_difference_as_percent_of_the_mean_size": 1.5, "mean_absolute_difference_in_changes_between_members_as_percent_of_their_mean_size": 0.9}, "CCSD(T) against ωB97M-V": {"on_each_member's_sign": {"agree": 3, "disagree": 0}, "on_each_pair's_order": {"agree": 3, "disagree": 0}, "mean_difference": -6.07, "mean_absolute_difference_as_percent_of_the_mean_size": 1.1, "mean_absolute_difference_in_changes_between_members_as_percent_of_their_mean_size": 3.7}, "ωB97M-V in C-PCM against ωB97M-V": {"on_each_member's_sign": {"agree": 3, "disagree": 0}, "on_each_pair's_order": {"agree": 3, "disagree": 0}, "mean_difference": -1.33, "mean_absolute_difference_as_percent_of_the_mean_size": 0.3, "mean_absolute_difference_in_changes_between_members_as_percent_of_their_mean_size": 0.6}}}]}